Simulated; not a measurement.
{"formula": "Cd4BeSe5", "space_group": "I-4", "property": "point defect", "of": {"defect": "Al on Be's site"}, "method": {"name": "HSE06 supercell at one k-point, with the atoms held where r²SCAN+rVV10 left them after a search in PBEsol, and corrected for its size", "program": "VASP 6.6.1, with our DFT code for the band gap and the permittivities, and pydefect 0.10.1 for the correction"}, "notes": ["Charges from +1 to −1 were calculated, in a supercell of 50 atoms whose images lie 11.0 Å apart. There, at one mean-value k-point, away from Γ, VASP relaxed eight defect structures with PBEsol, and then, with r²SCAN+rVV10, the best at each charge that the defect held. A relaxation stops, often at its first step in the second functional, once it is predicted to gain under 4 meV more in the first or 8 meV in the second, and that gain is counted. One that runs out of steps may have up to 50 meV left. The size correction (after Kumagai and Oba) uses a static permittivity of 9.7 to 9.8 by axis.", "Only the nearest neighbours are listed, so longer bonds may be left out.", "A shallow level's depth isn't the hybrid's own, since the model takes its mass and permittivity from the study in r²SCAN.", "The remaining notes are on the crystal's structure and ground state.", "The gap in r²SCAN+rVV10 is typically 20 to 30% too narrow, by our tests."], "caution": "Some of these results are doubtful; see the notes after them.", "structure": {"cell": {"a": 9.291, "c": 5.929}, "sites": [["Cd", "8g", 0.1036, 0.2903, 0.4995], ["Be", "2a", 0, 0, 0], ["Se", "2c", 0, 0.5, 0.25], ["Se", "8g", 0.085, 0.8198, 0.7844]], "relaxed_in": "r²SCAN+rVV10", "starting_structure": "a calculated one, made by putting other elements into a structure from the Materials Project or the Crystallography Open Database and relaxing it with the learned potential PET-OMat"}, "values": {"host_band_gap_eV": 1.97, "stable_charges": [1, 0], "transition_levels": [{"charges": "+1/0", "above_valence_band_eV": 1.95, "below_conduction_band_eV": 0.02, "kind": "shallow donor"}]}, "ground_state": {"method": "r²SCAN+rVV10", "program": "our DFT code", "energy_above_hull_meV_per_atom": 15, "magnetic_order": "none"}, "notes_on_the_results": {"notes": ["VASP then ran HSE06 on two of the defect's structures and on the perfect cell, with the atoms held. Those are the states that were stable in r²SCAN or might become so, and the hybrid hasn't tested any other charge. The valence-band top is the perfect cell's highest level, moved by r²SCAN's step from its k-point to the true top, and the gap of 2.0 eV is HSE06's by our DFT code.", "As the Fermi level rises through the gap, the defect's charge goes from +1 to 0. (+1/0) is shallow: no deeper state of its electron was found, and a hydrogen-like model with a calculated band mass of 0.14 free-electron masses binds it by roughly 0.02 eV. No negative state was found to be stable in the gap.", "Counting from the valence-band top, the study from r²SCAN+rVV10's energies, in the same gap, has (+1/0) shallow, about 0.02 eV from the conduction-band bottom by a hydrogen-like model.", "At a charge of +1, it has 4 Se at 2.40 Å, where Be had 4 Se at 2.25 Å.", "In HSE06 some of the charge is in a band at a charge of 0, so that state is left out.", "At a charge of −1 the extra electrons spread widely from each of the search's usual starting structures that settled in PBEsol, whose conduction band lies too low. So two distorted starting structures were relaxed again at a k-point where that band lies 0.74 eV higher. The lowest structure that kept those electrons localised was relaxed in r²SCAN+rVV10 at the usual k-point, and kept them there too.", "These further numbers aren't settled. A state at a charge of 0 isn't counted, since some of the charge is in a band. If it is counted, then by HSE06's own states, at +1 and 0, (+1/0) lies 0.69 eV inside the conduction band. The energy of so spread an electron depends on the cell. At its one k-point, the perfect crystal's lowest empty level lies 1.02 eV above the conduction-band bottom, and the electron gains up to 0.10 eV by exchange with itself."], "on_the_method": {"known_error": "Twenty donors' levels were 0.13 eV from measured ones on average, but the eight deeper than 0.1 eV were 0.3 off and the worst 1.2."}}, "run_times": {"this_property": ["Our DFT code, r²SCAN single point, 2 runs (10 atoms): 8 s (32 k-points) and 23 s (160 k-points) on 4 vCPUs (AMD EPYC).", "Our DFT code, r²SCAN single point with band energies, 2 runs (10 atoms, 32 k-points): 9 s (bands at 3 k-points) and 19 s (bands at 42 k-points) on 4 vCPUs (AMD EPYC).", "Our DFT code, HSE06 single point (10 atoms, 45 k-points): 55 s on 16 vCPUs (AMD EPYC).", "Our DFT code, r²SCAN single point with band energies (10 atoms, 5×5×5 k-mesh, bands at 4 k-points): 18 s on 4 vCPUs (AMD EPYC).", "Our DFT code, r²SCAN DFPT Γ-point phonons, permittivity and Born charges with their ground state (10 atoms, 81 k-points, 192-point k-mesh for the density and further k-points of its own for the field's response): 1.8 min on 16 vCPUs (AMD EPYC).", "pydefect, finite-size charge corrections, 9 runs: 2 to 3 s each on 4 vCPUs (AMD EPYC), summing to 22 s.", "Its runs, timed or not, include those on the perfect crystal, and the semilocal search for the defect's structures."]}}